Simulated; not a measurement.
{"formula": "MoCoP", "space_group": "Pnma", "property": "electron–phonon coupling and superconductivity", "method": {"name": "An attempt at harmonic phonons and their coupling to the electrons by linear response in r²SCAN, without spin–orbit coupling, and then at the isotropic Eliashberg equations, with an assumed μ* of 0.13, the conventional value (arXiv:cond-mat/9604124), which we take at the phonons' root mean square energy", "program": "dft", "known_error": "In our tests on 39 superconductors it gave 0.3 to 5.5 times the measured transition temperature, and typically 1.3 times, on 20 its λ was typically 1.5 times the value inferred from experiment, and a few metals that hardly superconduct, or don't, got transitions of up to 12 K."}, "caution": "Some of these results are doubtful; see the notes after them.", "values": {"electron_phonon_coupling_lambda": null, "superconducting_temperature_K": null}, "structure": {"cell": {"a": 5.791, "b": 3.71, "c": 6.676}, "sites": [["Mo", "4c", 0.0315, 0.25, 0.1694], ["Co", "4c", 0.1396, 0.25, 0.5668], ["P", "4c", 0.2674, 0.25, 0.8808]], "relaxed_in": "r²SCAN", "starting_structure": "a calculated one from the Materials Project"}, "ground_state": {"method": "r²SCAN", "program": "dft", "energy_above_hull_meV_per_atom": 0, "magnetic_order": "ferromagnetic", "kind_of_order_is_decided_in_this_method": false}, "notes_on_the_results": {"notes": ["No value is given. The ground state has moments, which a run in PBEsol didn't keep, and this calculation is of the crystal without them.", "The run's numbers follow all the same. They may be far off.", "The DFT code relaxed the crystal again in r²SCAN, where its volume is 0.2% smaller. Linear response gave its harmonic phonons and their coupling to the electrons, on a mesh that stands for a supercell 11 Å wide. The electrons' smearing of 0.4 eV, with which the phonons were calculated, can hide a weak charge-density wave. For the sums over the Fermi surface, the phonons and their coupling were interpolated onto a much denser mesh.", "Coupling: λ = 0.26, with 0.42 states per eV per atom at r²SCAN's Fermi level. The phonons that couple have a logarithmic mean of 25.1 meV and a root mean square of 29.0 meV, so λ⟨ω²⟩ = 220 meV². That product goes inversely as the mass of the atoms that move, so it weighs light atoms most, and compares the strength of scattering only between crystals of like masses. The highest phonon is 54.1 meV.", "Phonons under 24.2 meV give half of λ. By wavevector, the 39% of the zone that couples most strongly gives half. The three lowest of the 36 branches give 14%. By the atoms that move, Mo gives 0.12, Co gives 0.09 and P gives 0.05.", "Transition: the isotropic Eliashberg equations give none down to 0.1 K with an assumed repulsion of μ* = 0.13, or even 0.10.", "The coupling makes the electrons 1 + λ = 1.26 times as heavy, and with that their heat capacity over the temperature is γ = 3.73 mJ/(mol K²) per formula unit. The bands alone give a plasma energy of E = 2.4 eV and a Fermi speed of v = 0.25 × 10⁶ m/s, in the mean over directions. With no isotropic transition, no gap, penetration depth or coherence length is given.", "With an eighth of the points on the mesh for the Fermi surface, λ comes out within 1%. The full mesh's density of states is within 3% of the converged one. The phonons' own mesh wasn't refined. At q = (0, 0, 0.5), q = (0, 0.5, 0), q = (0, 0.5, 0.5), q = (0.5, 0, 0.5), q = (0.5, 0.5, 0) and q = (0.5, 0.5, 0.5) in the reciprocal axes of the cell that is given, where a distortion would double the primitive cell, the phonons are merely interpolated, so an instability there could be missed.", "The remaining notes are on the crystal's structure and ground state.", "The magnetic order is undecided, since the lowest states are too close to rank with confidence. DFT often gives a metal weak moments that the real one lacks, so this one's may not be real."]}, "run_times": {"this_property": ["r²SCAN single point, 2 runs (12 atoms): 9 s (72 k-points) and 25 s (600 k-points) on 4 vCPUs (AMD EPYC).", "r²SCAN relaxation (12 atoms, 280 k-points, 6 steps): 9 s on 16 vCPUs (AMD EPYC).", "r²SCAN DFPT electron–phonon coupling with its ground state, Boltzmann resistivity and Eliashberg equations (12 atoms, 324 k-points, 12-point q-mesh, 6,144-point fine k- and q-mesh): 1.7 h on 60 vCPUs (Intel Xeon).", "Together these used 102 vCPU-hours."]}}